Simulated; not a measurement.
{"formula": "Zr2PdAl3", "space_group": "P6_3/mmc", "property": "orbital make-up of the electronic states", "method": {"name": "r²SCAN, with Löwdin's projections of the states", "program": "our DFT code", "known_error": "In our tests on 61 crystals, our DFT code and VASP agreed within 0.05 eV on a centre and 1 point on a share nine times in ten, but another choice of orbitals often changes a share by 10 to 60% of itself, and typically moves a centre by 0.1 eV, or by 0.3 for an early metal's d and 0.7 for a metal's p."}, "notes": ["Our DFT code projects the states on free atoms' orbitals, made orthogonal by Löwdin's method, and our own script averages over energy, so counts and shares are approximate.", "A shell's centre is the mean energy of the middle 80% of its filled states, over all its element's atoms, and its marks are the means around their 10% and 90% points. Its count includes its share of the bonds, so a formally empty shell has one too.", "Energies are from the Fermi level, and states are counted down to −12 eV, or −17 for Zr 4d and Al 3p. A shell may have gaps between its marks, so its centre is a mean and needn't be a level. Weight in a distant band can pull a mark far out, and the centre too.", "Densities of states are of both spins, and are converged to about 5%, except beside narrow peaks and in dips. Those at the Fermi level are averaged over about 0.1 eV, so beside a steep edge they take in its tail.", "The rest of the states lies in shells that aren't named, such as most elements' outer s, or in no orbital, as between the atoms. Most metals' empty p shells aren't projected on, so their neighbours' counts and shares take in part of that weight.", "The remaining notes are on the crystal's structure and ground state.", "r²SCAN can give a metal moments that are too large, or that the real one lacks, and can choose the wrong order."], "structure": {"cell": {"a": 5.361, "c": 8.355}, "sites": [["Zr", "4f", "1/3", "2/3", 0.0693], ["Pd", "2a", 0, 0, 0], ["Al", "6h", 0.8309, 0.6618, 0.25]], "relaxed_in": "r²SCAN", "starting_structure": "a calculated one from the Alexandria database"}, "values": {"filled_shells": {"Zr 4d": {"electrons_per_atom": 3.1, "centre_eV": -1.65, "lower_mark_eV": -4.8, "upper_mark_eV": -0.2}, "Pd 4d": {"electrons_per_atom": 9.2, "centre_eV": -3.82, "lower_mark_eV": -5.1, "upper_mark_eV": -2.2}, "Al 3p": {"electrons_per_atom": 2.3, "centre_eV": -3.17, "lower_mark_eV": -6.9, "upper_mark_eV": -0.7}}, "states_at_the_fermi_level_per_eV_per_atom": 0.5, "mean_states_per_eV_per_atom_in_ranges_from_the_fermi_level": {"−1.5 to 0 eV": 0.7, "−0.3 to 0 eV": 0.65, "0 to 0.3 eV": 0.51, "0 to 1.5 eV": 0.43}, "shares_at_the_fermi_level_percent": {"Zr 4d": 64, "Al 3p": 18, "Pd 4d": 8, "the rest": 10}, "states_at_the_fermi_level_per_eV_per_atom_of_its_element": {"Zr 4d": 0.96, "Pd 4d": 0.23, "Al 3p": 0.17}}, "ground_state": {"method": "r²SCAN", "program": "our DFT code", "energy_above_hull_meV_per_atom": 0, "magnetic_order": "ferromagnetic"}, "notes_on_the_results": {"notes": ["Within 1.5 eV of the Fermi level the density of states, per eV and atom and averaged over about 0.1 eV, is highest (0.80) at −0.50 eV. It stays above half of that from −2.23 to +0.72 eV, which reaches beyond those 1.5 eV. Within 1.5 eV of the Fermi level it is lowest (0.24) at +0.90 eV."]}, "run_times": {"this_property": ["Our DFT code, r²SCAN single point with density of states (12 atoms, 320 k-points, 1,568-point k-mesh for the density of states, spin-polarised): 26 s on 16 vCPUs (AMD EPYC)."]}}